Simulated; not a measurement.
{"formula": "TaS2Br", "space_group": "Cmcm", "property": "band gap", "method": {"name": "HSE06, without phonons or spin–orbit coupling, but for the values that name the coupling", "program": "dft", "known_error": "We have no test on such crystals, and in our tests on other compounds of early transition metals HSE06 was usually wider than the measured gap, mostly an edge of absorption, by 0.4 to 1.0 eV."}, "notes": ["The change that spin–orbit coupling makes to the gap is from HSE06 made self-consistent with it."], "values": {"band_gap_eV": 1.12, "gap_type": "direct", "valence_top_at": "Γ", "conduction_bottom_at": "Γ", "least_direct_gap_eV": 1.12, "band_gap_with_spin_orbit_eV": 1.12, "least_direct_gap_with_spin_orbit_eV": 1.12}, "structure": {"cell": {"a": 3.415, "b": 12.758, "c": 7.625}, "sites": [["Ta", "4c", 0, 0.2391, 0.25], ["S", "8f", 0, 0.1659, 0.5715], ["Br", "4c", 0, 0.5759, 0.25]], "relaxed_in": "r²SCAN+rVV10", "starting_structure": "a calculated one from the Alexandria database"}, "ground_state": {"method": "r²SCAN+rVV10", "program": "dft", "energy_above_hull_meV_per_atom": 20, "band_gap_eV": 0.63, "band_gap_with_spin_orbit_eV": 0.62, "magnetic_order": "none"}, "run_times": {"this_property": ["HSE06 single point with band energies (8 atoms, 108 k-points, bands at 2 k-points): 25 s on 16 vCPUs (Intel Xeon).", "HSE06 single point, 2 runs (8 atoms): 10 s (36 k-points) and 17 s (108 k-points) on 16 vCPUs (Intel Xeon).", "HSE06+SOC single point (8 atoms, 36 k-points): 50 s on 16 vCPUs (Intel Xeon).", "Together these used 27 vCPU-minutes."]}}